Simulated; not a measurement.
{"formula": "C7H4O3Pb", "space_group": "P2_1/c", "property": "electric field gradients and quadrupole couplings", "method": {"name": "r²SCAN+rVV10", "program": "dft", "known_error": "In our tests on 74 crystals, 83 quadrupole couplings of various elements lay typically 10% from the measured ones, and within 25% four times in five, though small ones can be far off."}, "notes": ["The gradients are for atoms at rest. Vzz is the tensor's principal value of largest size. A coupling is the size of eQVzz/h, for the isotope's tabulated quadrupole moment Q (Stone, IAEA, INDC(NDS)-0833, 2021). A site's number counts its element's sites in the structure's order.", "Spin–orbit coupling is left out, which can move the gradients at and beside Pb. In our tests it moved some heavy elements' by next to nothing, and Bi's in Bi₂Se₃ by over half.", "We haven't compared a gradient at Pb with measurement, so the known error doesn't cover it.", "Our tests had no ²H. Where water or a CH₃, NH₃ or NH₄ group turns, a measured coupling is an average, and can be far smaller.", "The remaining notes are on the crystal's structure and ground state.", "The gap in r²SCAN+rVV10 is typically 20 to 30% too narrow, by our tests."], "caution": "Some of these results are doubtful; see the notes after them.", "structure": {"cell": {"a": 5.662, "b": 18.316, "c": 6.898, "beta": 111.57}, "sites": [["Pb", "4e", 0.1577, 0.0484, 0.324], ["H", "4e", 0.0666, 0.7589, 0.5191], ["H", "4e", 0.2477, 0.6671, 0.798], ["H", "4e", 0.3361, 0.6576, 0.3558], ["H", "4e", 0.3895, 0.2537, 0.2087], ["C", "4e", 0.0476, 0.666, 0.6999], ["C", "4e", 0.0545, 0.217, 0.9562], ["C", "4e", 0.1025, 0.1108, 0.762], ["C", "4e", 0.3113, 0.2143, 0.0841], ["C", "4e", 0.3653, 0.1096, 0.8875], ["C", "4e", 0.4576, 0.5562, 0.6475], ["C", "4e", 0.4632, 0.1606, 0.0488], ["O", "4e", -0.0065, 0.0622, 0.6129], ["O", "4e", 0.2551, 0.539, 0.5033], ["O", "4e", 0.4893, 0.0296, 0.6694]], "relaxed_in": "r²SCAN+rVV10", "starting_structure": "a measured one from the Crystallography Open Database"}, "values": {"sites": {"Pb": {"Vzz_1e21_V_per_m2": -22.5, "asymmetry": 0.56}, "H1": {"Vzz_1e21_V_per_m2": 2.88, "asymmetry": 0.05, "isotope": "2H", "quadrupole_coupling_size_MHz": 0.199, "highest_NQR_line_MHz": 0.152}, "H2": {"Vzz_1e21_V_per_m2": 2.88, "asymmetry": 0.05, "isotope": "2H", "quadrupole_coupling_size_MHz": 0.199, "highest_NQR_line_MHz": 0.152}, "H3": {"Vzz_1e21_V_per_m2": 2.88, "asymmetry": 0.05, "isotope": "2H", "quadrupole_coupling_size_MHz": 0.199, "highest_NQR_line_MHz": 0.152}, "H4": {"Vzz_1e21_V_per_m2": 2.89, "asymmetry": 0.07, "isotope": "2H", "quadrupole_coupling_size_MHz": 0.199, "highest_NQR_line_MHz": 0.153}, "C1": {"Vzz_1e21_V_per_m2": 2.22, "asymmetry": 0.37}, "C2": {"Vzz_1e21_V_per_m2": 3.28, "asymmetry": 0.12}, "C3": {"Vzz_1e21_V_per_m2": -3.08, "asymmetry": 0.54}, "C4": {"Vzz_1e21_V_per_m2": 2.42, "asymmetry": 0.08}, "C5": {"Vzz_1e21_V_per_m2": 1.46, "asymmetry": 0.76}, "C6": {"Vzz_1e21_V_per_m2": 3.72, "asymmetry": 0.47}, "C7": {"Vzz_1e21_V_per_m2": 3.11, "asymmetry": 0.2}, "O1": {"Vzz_1e21_V_per_m2": -14.6, "asymmetry": 0.88, "Vzz_axis": "at 90° to its shortest bond (to C)", "isotope": "17O", "quadrupole_coupling_size_MHz": 9.01, "highest_NQR_line_MHz": 2.43}, "O2": {"Vzz_1e21_V_per_m2": -12.3, "asymmetry": 0.63, "Vzz_axis": "at 88° to its shortest bond (to C)", "isotope": "17O", "quadrupole_coupling_size_MHz": 7.61, "highest_NQR_line_MHz": 2.14}, "O3": {"Vzz_1e21_V_per_m2": 10.1, "asymmetry": 0.78, "Vzz_axis": "towards a neighbouring C", "isotope": "17O", "quadrupole_coupling_size_MHz": 6.27, "highest_NQR_line_MHz": 1.72}}}, "ground_state": {"method": "r²SCAN+rVV10", "program": "dft", "energy_above_hull_meV_per_atom": 166, "magnetic_order": "none"}, "notes_on_the_results": {"notes": ["By Löwdin's projections, O1's p orbital along the axis of Vzz holds 1.87 electrons, and the two across it 1.50 each on average; O2's p orbital along the axis of Vzz holds 1.81 electrons, and the two across it 1.51 each on average; O3's p orbital along the axis of Vzz holds 1.43 electrons, and the two across it 1.70 each on average. These counts move charge from anions to cations, so they compare only between sites with like neighbours, and to about 0.03 electron. In our tests such counts followed large changes of a gradient, but not always those of about 10%.", "Where the asymmetry is near 1, Vzz's sign and axis say little.", "The remaining notes are on the crystal's structure and ground state.", "Its volume ends 5% smaller than in the measured structure from which it began. The calculation leaves out thermal and zero-point expansion."]}, "run_times": {"this_property": ["r²SCAN+rVV10 single point with electric field gradients (60 atoms, 54 k-points): 26 s on 16 vCPUs (AMD EPYC).", "r²SCAN+rVV10 single point (60 atoms, 54 k-points): 46 s on 16 vCPUs (AMD EPYC).", "Together these used 19 vCPU-minutes."]}}